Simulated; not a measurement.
{"formula": "BaAl2Te4", "space_group": "P4/nbm", "property": "band gap under pressure", "method": {"name": "r²SCAN+rVV10, from cells of slightly less and more volume with the shape and atoms relaxed, at 0 K", "program": "dft", "known_error": "In our tests of r²SCAN on nine mostly stiff crystals without moments, the gap's dE/d ln V was on average 1.0 eV from the measured one and its dE/dP 7 meV per GPa, though a soft crystal's error per GPa can be many times that."}, "notes": ["The slopes leave out spin–orbit coupling, which can change them.", "The remaining notes are on the crystal's structure and ground state.", "The gap in r²SCAN+rVV10 is typically 20 to 30% too narrow, by our tests.", "With spin–orbit coupling a gap in r²SCAN+rVV10 is usually too narrow, so it needn't be nearer the real one than the gap without."], "values": {"gap_slope_with_pressure_meV_per_GPa": -75.2, "gap_slope_with_log_volume_eV": 1.94, "least_direct_gap_slope_with_log_volume_eV": 1.94, "hydrostatic_bulk_modulus_GPa": 25.8}, "structure": {"origin_choice": 2, "cell": {"a": 8.551, "c": 6.709}, "sites": [["Ba", "2a", 0.25, 0.25, 0], ["Al", "2c", 0.75, 0.25, 0], ["Al", "2d", 0.75, 0.25, 0.5], ["Te", "8m", 0.0821, 0.9179, 0.2513]], "relaxed_in": "r²SCAN+rVV10", "starting_structure": "a measured one from the Crystallography Open Database"}, "ground_state": {"method": "r²SCAN+rVV10", "program": "dft", "energy_above_hull_meV_per_atom": 0, "band_gap_eV": 1.93, "band_gap_with_spin_orbit_eV": 1.69, "magnetic_order": "none"}, "notes_on_the_results": {"notes": ["With 2% less and more volume (steps of 0.02 in ln V), and the shape and atoms relaxed, the pressure changes by +0.54 and −0.49 GPa, which is a bulk modulus of 25.8 GPa. Each 1% of volume changes a by 0.40% and c by 0.20%.", "The r²SCAN+rVV10 gap changes by −39 meV when squeezed and by +39 meV when stretched, so dE/d ln V is 1.94 eV and dE/dP is −75.2 meV per GPa.", "The gap stays direct, so the least direct gap has nearly the same slope."]}, "run_times": {"this_property": ["r²SCAN+rVV10 relaxation in a fixed cell, 5 runs (14 atoms, 72 k-points): from 8 s (1 step) to 16 s (3 steps) on 16 vCPUs (AMD EPYC), summing to 52 s.", "r²SCAN+rVV10 single point with band energies, 3 runs (14 atoms, 24 k-points, bands at 30 k-points): 8 to 10 s each on 16 vCPUs (AMD EPYC), summing to 27 s.", "Together these used 21 vCPU-minutes."]}}